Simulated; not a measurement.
{"formula": "Sr2PdPt3Sn4", "space_group": "P-4m2", "property": "Mössbauer parameters", "of": {"nucleus": "119Sn"}, "method": {"name": "r²SCAN", "program": "dft", "known_error": "In our tests its isomer shifts missed 27 measured ones by 0.12 mm/s on average, and its splittings were typically a quarter off, and too large for tin(II)."}, "notes": ["The parameters are for atoms at rest. Velocities are for the γ ray of 23.87 keV. The splitting has the sign of eQVzz, for the excited level's tabulated quadrupole moment Q of −132 mb (Stone, IAEA, INDC(NDS)-0833, 2021). A site's number counts its element's sites in the structure's order.", "The isomer shift is against CaSnO₃ or SnO₂, from the density at the nucleus by a straight line that is fitted to the measured shifts of 27 sites. How well it ranks similar crystals hasn't been tested.", "Spin–orbit coupling is left out, which can move the gradients at and beside Pt and Sn. In our tests it moved some heavy elements' by next to nothing, and Bi's in Bi₂Se₃ by over half."], "values": {"sites": {"Sn1": {"isomer_shift_mm_per_s": 1.71, "quadrupole_splitting_mm_per_s": 0.82, "Vzz_1e21_V_per_m2": -9.85, "asymmetry": 0, "Vzz_axis": "along c"}, "Sn2": {"isomer_shift_mm_per_s": 1.7, "quadrupole_splitting_mm_per_s": 0.83, "Vzz_1e21_V_per_m2": -10.0, "asymmetry": 0, "Vzz_axis": "along c"}, "Sn3": {"isomer_shift_mm_per_s": 1.73, "quadrupole_splitting_mm_per_s": -0.23, "Vzz_1e21_V_per_m2": 2.75, "asymmetry": 0.38, "Vzz_axis": "at right angles to c"}}, "mean_isomer_shift_mm_per_s": 1.72}, "structure": {"cell": {"a": 4.666, "c": 10.645}, "sites": [["Sr", "2g", 0, 0.5, 0.2451], ["Pd", "1a", 0, 0, 0], ["Pt", "1b", 0.5, 0.5, 0], ["Pt", "2g", 0, 0.5, 0.6273], ["Sn", "1c", 0.5, 0.5, 0.5], ["Sn", "1d", 0, 0, 0.5], ["Sn", "2g", 0, 0.5, 0.8774]], "relaxed_in": "r²SCAN", "starting_structure": "a calculated one from the Alexandria database"}, "ground_state": {"method": "r²SCAN", "program": "dft", "energy_above_hull_meV_per_atom": 0, "magnetic_order": "none"}, "notes_on_the_results": {"notes": ["By Löwdin's projections, Sn1's valence shell holds 1.37 s and 2.71 p electrons, of which the p orbital along the axis of Vzz holds 1.02 electrons, and the two across it 0.84 each on average; Sn2's valence shell holds 1.36 s and 2.72 p electrons, of which the p orbital along the axis of Vzz holds 1.03 electrons, and the two across it 0.84 each on average; Sn3's valence shell holds 1.37 s and 2.80 p electrons, of which the p orbital along the axis of Vzz holds 0.92 electrons, and the two across it 0.94 each on average. These counts move charge from anions to cations, so they compare only between sites with like neighbours, and to about 0.03 electron. In our tests an imbalance of under 0.2 electron followed the gradient poorly. In a few test crystals an s electron was worth about +3.6 mm/s of shift, and a p electron −0.4."]}, "run_times": {"this_property": ["r²SCAN single point with electric field gradients (10 atoms, 1,690 k-points): 25 s on 16 vCPUs (AMD EPYC).", "r²SCAN single point with electric field gradients (10 atoms, 784 k-points): 54 s on 4 vCPUs (AMD EPYC).", "r²SCAN single point (10 atoms, 384 k-points): 41 s on 4 vCPUs (AMD EPYC).", "Together these used 13 vCPU-minutes."]}}